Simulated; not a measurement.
{"formula": "Rb2HgBr3Cl", "space_group": "Immm", "property": "orbital make-up of the electronic states", "method": {"name": "r²SCAN+rVV10, with Löwdin's projections of the states", "program": "our DFT code", "known_error": "In our tests on 61 crystals, our DFT code and VASP agreed within 0.05 eV on a centre and 1 point on a share nine times in ten, but another choice of orbitals often changes a share by 10 to 60% of itself, and typically moves a centre by 0.1 eV, or by 0.3 for an early metal's d and 0.7 for a metal's p."}, "notes": ["Our DFT code projects the states on free atoms' orbitals, made orthogonal by Löwdin's method, and our own script averages over energy, so counts and shares are approximate.", "A shell's centre is the mean energy of the middle 80% of its filled states, over all its element's atoms, and its marks are the means around their 10% and 90% points. Its count includes its share of the bonds, so a formally empty shell has one too.", "Energies are from the valence-band top, and states are counted down to −17 eV. A shell may have gaps between its marks, so its centre is a mean and needn't be a level. Weight in a distant band can pull a mark far out, and the centre too.", "The shares of the highest filled and the lowest empty state are means over any states that are degenerate with them. Those within 0.3 eV can differ, since a flatter band nearby can outweigh that state.", "These states are calculated without spin–orbit coupling, which would split Br 4p, Hg 5d and Rb 4p.", "The remaining notes are on the crystal's structure and ground state.", "The gap of a halide in r²SCAN+rVV10 is typically 25 to 35% too narrow, by our tests."], "caution": "Some of these results are doubtful; see the notes after them.", "structure": {"cell": {"a": 5.349, "b": 5.484, "c": 16.771}, "sites": [["Rb", "4i", 0, 0, 0.3655], ["Hg", "2a", 0, 0, 0], ["Br", "2d", 0.5, 0, 0.5], ["Br", "4i", 0, 0, 0.1642], ["Cl", "2b", 0, 0.5, 0.5]], "relaxed_in": "r²SCAN+rVV10", "starting_structure": "a calculated one from the Alexandria database"}, "values": {"filled_shells": {"Rb 4p": {"electrons_per_atom": 6.0, "centre_eV": -9.8, "lower_mark_eV": -9.9, "upper_mark_eV": -9.8}, "Hg 5d": {"electrons_per_atom": 10.0, "centre_eV": -5.88, "lower_mark_eV": -6.4, "upper_mark_eV": -4.4}, "Br 4p": {"electrons_per_atom": 5.7, "centre_eV": -1.51, "lower_mark_eV": -3.5, "upper_mark_eV": -0.7}, "Cl 3p": {"electrons_per_atom": 5.7, "centre_eV": -2.13, "lower_mark_eV": -4.6, "upper_mark_eV": -1.0}}, "shares_within_0.3_eV_of_the_valence_band_top_percent": {"Br 4p": 75, "Hg 5d": 14, "Cl 3p": 9, "the rest": 2}, "shares_within_0.3_eV_of_the_conduction_band_bottom_percent": {"Br 4p": 38, "Hg 5d": 2, "Cl 3p": 1, "the rest": 60}, "shares_of_the_highest_filled_state_percent": {"Br 4p": 52, "Cl 3p": 29, "Hg 5d": 18, "the rest": 1}, "shares_of_the_lowest_empty_state_percent": {"Br 4p": 37, "Hg 5d": 2, "the rest": 61}}, "ground_state": {"method": "r²SCAN+rVV10", "program": "our DFT code", "energy_above_hull_meV_per_atom": 30, "magnetic_order": "none"}, "notes_on_the_results": {"notes": ["The highest energy at which Rb 4p holds most of the states is −9.74 eV, and the next band begins 3.00 eV above that.", "The rest of the states lies in shells that aren't named, such as most elements' outer s, or in no orbital, as between the atoms. At the conduction-band bottom it is so large that the named shells are a poor description. Most metals' empty p shells aren't projected on, so their neighbours' counts and shares take in part of that weight."]}, "run_times": {"this_property": ["Our DFT code, r²SCAN+rVV10 single point with density of states (7 atoms, 5×5×5 k-mesh, 11×11×11 k-mesh for the density of states): 24 s on 16 vCPUs (Intel Xeon)."]}}